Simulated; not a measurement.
{"formula": "LiPbRhF6", "space_group": "P-31c", "property": "refractive index and optical absorption", "method": {"name": "r²SCAN by independent particles, moved to HSE06's gap, without excitons, local fields, phonons or spin–orbit coupling", "program": "dft", "known_error": "In our tests on 54 crystals with direct gaps over 1.2 eV, it missed the refractive index measured below the gap by 3% on average, while Abbe numbers were about a quarter too high, and absorption near the edge was often only half the measured."}, "notes": ["If p, d or f levels of Pb form a band edge, spin–orbit coupling mixes them, which can brighten a weak or forbidden transition, though not one that parity forbids.", "If this gap lies between the filled and the empty d levels of Rh, excitations within that shell can absorb light far below it.", "The onsets share the error of HSE06's gap. In our tests on 13 compounds of Ru, Rh or Os without moments, to which it gave under 2.3 eV, HSE06's gap was always wider than the measured one, by 0.35 eV on average.", "In our tests on five halides of Tl or Pb, HSE06's gap with the coupling was 0.4 to 1.0 eV narrower than the measured one.", "Coordinates of k are in the reciprocal axes of the conventional cell.", "The remaining notes are on the crystal's structure and ground state.", "In our tests on compounds of Rh, Ir, Pd, Pt or Au with oxygen or a halogen, the gap in r²SCAN was typically 30 to 50% narrower than HSE06's, which may itself be too wide."], "caution": "Some of these results are doubtful; see the notes after them.", "values": {"refractive_index_at_long_wavelengths": 1.69, "electronic_permittivity": 2.84, "refractive_index_at_589_nm": 1.71, "refractive_index_at_589_nm_by_polarisation": {"across c": 1.71, "along c": 1.73}, "birefringence_at_long_wavelengths": 0.018, "birefringence_at_589_nm": 0.021, "abbe_number": 34, "onset_of_direct_absorption_at_1_per_μm_eV": 4.07, "onset_above_band_gap_eV": 0.08, "onset_of_direct_absorption_at_10_per_μm_eV": 4.32, "direct_absorption_at_589_nm_per_μm": 0, "efficiency_of_an_ideal_solar_cell_0.5_μm_thick_by_direct_absorption_percent": 0.0}, "structure": {"cell": {"a": 5.24, "c": 10.681}, "sites": [["Li", "2c", "1/3", "2/3", 0.25], ["Pb", "2b", 0, 0, 0], ["Rh", "2d", "2/3", "1/3", 0.25], ["F", "12i", 0.0077, 0.3653, 0.6464]], "relaxed_in": "r²SCAN", "starting_structure": "a calculated one from the Alexandria database"}, "ground_state": {"method": "r²SCAN", "program": "dft", "energy_above_hull_meV_per_atom": 9, "magnetic_order": "none"}, "notes_on_the_results": {"notes": ["Every transition is moved up by 1.69 eV, which makes the least direct gap 4.07 eV, as in HSE06. The band gap in HSE06 is 3.99 eV, and without phonons nothing is absorbed between the two.", "The transition across r²SCAN's least direct gap, at a point near k = (0.59, −0.28, 0.43), is weak: its Kane energy 2|p|²/m is 0.04 eV, as a mean over polarisations (0.06 across c and 0.00 along c). The first transition at that point whose mean Kane energy is 1 eV or more lies 2.80 eV higher.", "The polarisations' onsets lie close together: their spread, from where one reaches 1 per μm to where all do, is 0.04 eV.", "Up to 11 eV, the mean ε₂, smoothed by 0.1 eV, has peaks of 0.90 at 4.4 eV, 2.4 at 6.5 eV and 5.8 at 9.1 eV.", "Spin–orbit coupling, which is left out, narrows the least direct gap by 0.13 eV, and may move the onsets by as much."]}, "run_times": {"this_property": ["HSE06 single point with band energies (18 atoms, 48 k-points, bands at 5 k-points): 47 s on 16 vCPUs (Intel Xeon).", "r²SCAN single point with independent-particle optics (18 atoms, 75 k-points, 141 bands, k·p interpolation between the k-points): 72 s on 4 vCPUs (Intel Xeon).", "r²SCAN single point with independent-particle optics (18 atoms, 75 k-points, 1 k-point for the optics, 36 empty bands): 25 s on 4 vCPUs (Intel Xeon).", "Together these used 19 vCPU-minutes."]}}